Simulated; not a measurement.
{"formula": "EuCr(PO4)2", "space_group": "C2/c", "property": "orbital make-up of the electronic states", "method": {"name": "r²SCAN+U (U = 1 eV on Cr), with Löwdin's projections of the states", "program": "our DFT code", "known_error": "In our tests on eleven compounds of Cr to Ni, VASP's U, which acts on other orbitals than our DFT code's, gave the d states 1 to 9 points more of the valence edge, in one made the lowest empty state another band's, and moved the d states' centre up by up to 0.4 eV and the anion's p down by up to 0.6 in the five where those were compared, while another choice of orbitals often changes a share by 10 to 60% of itself."}, "notes": ["Our DFT code projects the states on free atoms' orbitals, made orthogonal by Löwdin's method, and our own script averages over energy, so counts and shares are approximate.", "A shell's centre is the mean energy of the middle 80% of its filled states, over all its element's atoms, and its marks are the means around their 10% and 90% points. Its count includes its share of the bonds, so a formally empty shell has one too.", "What a shell has below the lowest energy that is counted, as in the 2s bands of N, O and F, is left out, so its count can be short.", "Energies are from the Fermi level, and states are counted down to −12 eV. A shell may have gaps between its marks, so its centre is a mean and needn't be a level. Weight in a distant band can pull a mark far out, and the centre too.", "The U lowers the filled states of the shell that it acts on and raises the empty ones, so these figures depend on its size.", "Densities of states are of both spins, and are converged to about 5%, except beside narrow peaks and in dips. Those at the Fermi level are averaged over about 0.1 eV, so beside a steep edge they take in its tail.", "The rest of the states lies in shells that aren't named, such as most elements' outer s, or in no orbital, as between the atoms. Most metals' empty p shells aren't projected on, so their neighbours' counts and shares take in part of that weight.", "The d shell of Eu is wide enough to take in part of the neighbours' states, so its weight in the filled states and at the Fermi level can be too high.", "These states are calculated without spin–orbit coupling, which would split Eu 4f.", "The remaining notes are on the crystal's structure and ground state.", "r²SCAN can make the volume of a compound of divalent Eu 5% too small. It also binds trivalent Eu too weakly, by about 0.6 eV for each Eu atom beyond its usual error, in our test against measurement.", "r²SCAN+U can choose the wrong magnetic order, or give one to a crystal that really has none."], "caution": "The crystal's structure or ground state is in some doubt; see the notes after the results.", "structure": {"cell": {"a": 15.719, "b": 5.165, "c": 7.923, "beta": 116.97}, "sites": [["Eu", "4e", 0, 0.6665, 0.25], ["Cr", "4c", 0.25, 0.25, 0], ["P", "8f", 0.1405, 0.2315, 0.2571], ["O", "8f", 0.0419, 0.2826, 0.0922], ["O", "8f", 0.136, 0.0312, 0.8487], ["O", "8f", 0.1567, 0.4568, 0.3994], ["O", "8f", 0.2228, 0.223, 0.2085]], "relaxed_in": "r²SCAN+U (U = 1 eV on Cr)", "starting_structure": "a guess, made by putting other elements into another crystal's structure, and relaxing or resizing it with learned potentials"}, "values": {"filled_shells": {"Eu 5d": {"electrons_per_atom": 1.0, "centre_eV": -4.26, "lower_mark_eV": -7.2, "upper_mark_eV": -1.9}, "Eu 4f": {"electrons_per_atom": 6.4, "centre_eV": -1.1, "lower_mark_eV": -1.8, "upper_mark_eV": -0.5}, "Cr 3d": {"electrons_per_atom": 4.0, "centre_eV": -2.74, "lower_mark_eV": -6.6, "upper_mark_eV": -0.4}, "P 3p": {"electrons_per_atom": 1.0, "centre_eV": -6.05, "lower_mark_eV": -7.0, "upper_mark_eV": -3.4}, "O 2p": {"electrons_per_atom": 5.0, "centre_eV": -3.79, "lower_mark_eV": -7.2, "upper_mark_eV": -1.5}}, "states_at_the_fermi_level_per_eV_per_atom": 0.43, "mean_states_per_eV_per_atom_in_ranges_from_the_fermi_level": {"−1.5 to 0 eV": 0.57, "−0.3 to 0 eV": 0.24, "0 to 0.3 eV": 0.26, "0 to 1.5 eV": 0.052}, "shares_at_the_fermi_level_percent": {"Eu 4f": 71, "O 2p": 17, "Cr 3d": 10, "the rest": 1}, "states_at_the_fermi_level_per_eV_per_atom_of_its_element": {"Eu 5d": 0.025, "Eu 4f": 3.72, "Cr 3d": 0.52, "P 3p": 0.006, "O 2p": 0.11}}, "ground_state": {"method": "r²SCAN+U", "program": "our DFT code", "energy_above_hull_meV_per_atom": 2, "magnetic_order": "ferromagnetic", "kind_of_order_is_decided_in_this_method": false}, "notes_on_the_results": {"notes": ["Within 1.5 eV of the Fermi level the density of states, per eV and atom and averaged over about 0.1 eV, is highest (1.17) at the lower end of that range. Within 1.5 eV of the Fermi level it is lowest (0.000) at the upper end of that range.", "The remaining notes are on the crystal's structure and ground state.", "Its Eu has a moment of about 6 μB, which marks it as trivalent, or nearly so. The real trivalent ion has no moment in its ground state, since its orbital moment, which is left out here, cancels its spin. r²SCAN+U also puts its one empty majority-spin 4f level at or just above the Fermi level, which closes any real gap or makes it far too narrow.", "The magnetic order is undecided, since the lowest states are too close to rank with confidence.", "The electrons with a U may settle in several states, and this is the lowest that a search found in this cell.", "The ground state's Fermi level lies about 0.3 eV below a gap of about 2.7 eV, with 2 holes between them for every 24 atoms. r²SCAN puts europium's filled 4f states too high, which often closes a gap, and then makes its magnetic order unreliable. In that functional the crystal's electrons nearly fill whole bands, so the real one may well be a semiconductor."]}, "run_times": {"this_property": ["Our DFT code, r²SCAN+U single point with density of states (24 atoms, 320 k-points, 1,960-point k-mesh for the density of states, spin-polarised): 5.7 min on 16 vCPUs (AMD EPYC)."]}}